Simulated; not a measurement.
{"what": "The least recoil energy that knocks Se off a surface, as in sputtering and in the ion step of plasma atomic layer etching", "surface": "a monolayer of MoSe₂", "kick": "It's given to the Se atom, along the outward normal.", "series": "Other records change the material, its ending, the modifier, its coverage, the kicked atoms or the angle.", "method": "Born–Oppenheimer molecular dynamics in plane-wave PAW DFT, with r²SCAN in VASP, a cutoff of 400 eV and no dipole correction. It has Γ alone, Gaussian smearing of 0.08 eV, whose free energy it follows, and the PAW files Mo and Se.", "search": "The kicked atoms are given one common velocity, and the rest start still, at 0 K. Velocity Verlet moves them on VASP's forces, with no thermostat and a time step that keeps each move under about 0.1 Å. As bonds stretch, the electrons are solved again from spin-polarised starts, and a lower state is taken. A trial near the threshold then goes back to about where that state became the lower. The energy that it still gains is added to the outward motion of the kicked atoms and their ligands. A trial ends once the leading atom has turned back, or has come clear, with whatever it carries, by 2.5 Å more than the covalent radii's sum and at least 4 Å, or by 0.8 Å less once it's over the whole slab and pulled by under 0.2 eV/Å. One that does neither in 1.6 ps or 700 steps, or that nears the slab's next image, counts as not leaving. One that is clear counts as leaving if it has energy to spare. That is its kinetic energy along the normal, less the binding that remains and the numerical drift of the total energy, of which a hot molecule, or one with atoms that weren't kicked, is charged only its rise's share. The binding comes from the slab and the fragment calculated apart, each neutral and as it stands. Kicks are tried until one that takes it off and one that doesn't lie within 6%. That assumes that a stronger kick never does less, which can fail where the atom runs into others or can take them with it. Where that seemed likely, a weaker kick was tried too.", "limits": "This is one site and one direction, and counts only the first flight. What leaves is taken to be neutral, and the electrons stay in their lowest state that was found. Their total spin is free to change, which a real flight may be too quick for, and would then cost more. There are no vibrations, which would spread the threshold, and no spin–orbit coupling, which would lower it for a heavy open-shell atom. It isn't the ion energy at which sputtering begins, since an ion passes on only part of its energy, and that has to be turned outwards.", "check_against_measurements": "Three thresholds in r²SCAN were checked against electron-beam damage. A threshold's largest part is the energy to free an atom, which was checked by 24 elements' cohesive energies, without zero-point or spin–orbit terms. In r²SCAN those are a mean of 0.36 eV (6%) off, and the differences between elements 0.51 eV (25%), of which 94% have the right sign. Those differences miss the mark of 20% that was set beforehand. The three thresholds meet theirs, which counts as a pass for a compound's bare sheet, though only one of them is such a sheet.", "slab": "Mo₁₆Se₃₂, over 151 Å². The sheet has the bulk crystal's lattice, and hangs free. Its lattice is r²SCAN+rVV10's, from our DFT code. Its free atoms were relaxed in r²SCAN in VASP, to a largest force of 0.02 eV/Å.", "threshold_in_r²SCAN": {"eV": 6.06, "between_eV": [5.945, 6.272], "found": "where the spare energy vanishes, by interpolation", "the_Se_leaves_just_above_it_as": "Se", "ratio_to_the_frozen_removal_energy": 1.07}, "the_kicked_atoms": {"about": "In r²SCAN, before the kick. Bonds are judged by distance, up to 1.25 times the covalent radii's sum, but none is counted between a compound's cations, and only one for an H on a non-metal. Bader's charges scatter by about 0.1 e between like atoms.", "kicked_mass_Da": 79.0, "depth_of_the_Se_under_the_highest_atom_Å": 0.0, "bonds_to_the_rest_Å": {"Se–Mo": [2.53, 2.53, 2.53]}, "Bader_charges_e": {"the_kicked_Se": -0.46, "mean_of_the_atoms_that_hold_it": {"Mo": 0.91}}, "the_slab's_gap_on_these_k_points_eV": 2.22}, "frozen_removal_energy": {"about": "The energy to take the kicked atoms far away with every atom frozen, theirs and the slab's, as single points on the r²SCAN structure. The slab and the free atoms are each neutral, and each the lowest that a few starting spins led to. The other methods start from r²SCAN's electronic states, and only rVV10 has long-range dispersion. Nothing relaxes, so it's more than a desorption energy.", "eV": {"r²SCAN": 5.65, "r²SCAN+rVV10": 5.9, "PBEsol": 6.24, "RPBE": 4.89, "HSE06": 5.69}, "the_methods": "agree that it costs energy", "spread_eV": 1.35, "spread_%_of_r²SCAN's": 23.9, "moments_in_r²SCAN_μB": {"free Se": 2, "the slab that is left": 0.0}}, "trials_in_r²SCAN": [{"kick_eV": 5.945, "outcome": "Se comes clear, but would fall back", "after_fs": 250, "steps_calculated": 54, "highest_rise_Å": 3.01, "kinetic_energy_along_the_normal_eV": 0.06, "binding_that_remains_eV": 0.16, "spare_eV": -0.12, "gained_by_changes_of_spin_state_eV": 0.07, "drift_of_the_total_energy_%_of_the_kick": 0.3}, {"kick_eV": 6.272, "outcome": "Se leaves", "after_fs": 179, "steps_calculated": 42, "highest_rise_Å": 3.12, "kinetic_energy_along_the_normal_eV": 0.39, "binding_that_remains_eV": 0.15, "spare_eV": 0.23, "gained_by_changes_of_spin_state_eV": 0.13, "drift_of_the_total_energy_%_of_the_kick": 0.2}, {"kick_eV": 8.21, "outcome": "Se leaves", "after_fs": 101, "steps_calculated": 35, "highest_rise_Å": 3.07, "kinetic_energy_along_the_normal_eV": 2.44, "binding_that_remains_eV": 0.15, "spare_eV": 2.28, "gained_by_changes_of_spin_state_eV": 0.36, "drift_of_the_total_energy_%_of_the_kick": 0.2}], "least_energy_of_a_particle_that_could_give_the_kick": {"about": "By the kinematics of one elastic head-on collision, from the r²SCAN threshold. They hold only for one direct hit from behind the atom, as by an electron that has crossed a thin foil, and aren't thresholds for a plasma's ions.", "an_ion_eV": {"He": 33.0, "Ne": 9.35, "Ar": 6.79, "Kr": 6.07, "Xe": 6.46}, "an_electron_keV": 185.0}, "tests_of_the_method": {"The frozen removal energy in r²SCAN on a shifted 2×2 mesh": {"eV": 5.58, "difference_eV": -0.07, "difference_%": -1.3}}, "structure": {"about": "In Å, with atoms counted from 0.", "cell": [[13.222, 0.0, 0.0], [-6.611, 11.45, 0.0], [0.0, 0.0, 17.3]], "symbols": ["Se", "Se", "Se", "Se", "Se", "Se", "Se", "Se", "Se", "Se", "Se", "Se", "Se", "Se", "Se", "Se", "Mo", "Mo", "Mo", "Mo", "Mo", "Mo", "Mo", "Mo", "Mo", "Mo", "Mo", "Mo", "Mo", "Mo", "Mo", "Mo", "Se", "Se", "Se", "Se", "Se", "Se", "Se", "Se", "Se", "Se", "Se", "Se", "Se", "Se", "Se", "Se"], "positions": [[1.653, 0.955, 1.999], [-0.001, 3.817, 2.0], [-1.652, 6.681, 2.001], [-3.305, 9.543, 2.001], [4.958, 0.956, 2.001], [3.305, 3.817, 2.001], [1.652, 6.68, 2.001], [0.001, 9.543, 2.001], [8.264, 0.955, 2.002], [6.611, 3.818, 2.001], [4.958, 6.68, 2.002], [3.305, 9.542, 2.001], [11.568, 0.954, 2.001], [9.916, 3.817, 2.001], [8.263, 6.681, 2.002], [6.611, 9.542, 2.001], [0.0, 1.909, 3.658], [-1.652, 4.772, 3.659], [-3.305, 7.635, 3.659], [-4.958, 10.497, 3.658], [3.305, 1.909, 3.658], [1.652, 4.771, 3.659], [0.0, 7.634, 3.659], [-1.652, 10.497, 3.659], [6.611, 1.91, 3.659], [4.959, 4.771, 3.659], [3.305, 7.634, 3.659], [1.653, 10.496, 3.659], [9.916, 1.909, 3.659], [8.263, 4.772, 3.659], [6.611, 7.634, 3.66], [4.958, 10.496, 3.659], [1.653, 0.955, 5.315], [0.0, 3.817, 5.316], [-1.651, 6.681, 5.316], [-3.305, 9.544, 5.316], [4.957, 0.956, 5.316], [3.305, 3.816, 5.315], [1.652, 6.68, 5.316], [0.0, 9.542, 5.316], [8.264, 0.955, 5.316], [6.611, 3.818, 5.317], [4.959, 6.68, 5.316], [3.306, 9.542, 5.316], [11.569, 0.955, 5.316], [9.916, 3.817, 5.317], [8.263, 6.681, 5.317], [6.611, 9.542, 5.316]], "held_atoms": [], "kicked_atoms": [34], "direction_of_the_kick": [0, 0, 1], "moves_of_over_0.2_Å_by_the_end_of_the_trial_at_6.272_eV": {"Se 34": [0.0, 0.0, 3.12]}}, "run_times": ["r²SCAN relaxation in VASP (48 atoms): 413 s on 16 vCPUs (Intel Xeon).", "single point in VASP (r²SCAN), 7 runs (47 to 48 atoms): 78 to 491 s each on 16 vCPUs (AMD EPYC, Intel Xeon).", "single points of a free atom or molecule in VASP, in several spin states (r²SCAN) (1 atoms): 37 s on 16 vCPUs (AMD EPYC).", "a leg of a r²SCAN trajectory in VASP, 3 runs (48 atoms): 3,187 to 3,700 s each on 16 vCPUs (AMD EPYC, Intel Xeon).", "single points in VASP (r²SCAN, r²SCAN+rVV10, PBEsol, RPBE), 2 runs (47 to 48 atoms): 155 to 168 s each on 16 vCPUs (Intel Xeon).", "single points of a free atom or molecule in VASP, in several spin states (r²SCAN, r²SCAN+rVV10, PBEsol, RPBE) (1 atoms): 63 s on 16 vCPUs (AMD EPYC).", "r²SCAN single point in VASP, with Bader's charges by critic2 (48 atoms): 170 s on 16 vCPUs (Intel Xeon).", "single points in VASP (r²SCAN, HSE06), 2 runs (47 to 48 atoms): 327 to 354 s each on 16 vCPUs (AMD EPYC, Intel Xeon).", "single points of a free atom or molecule in VASP, in several spin states (r²SCAN, HSE06) (1 atoms): 50 s on 16 vCPUs (Intel Xeon)."]}